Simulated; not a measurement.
{"formula": "Mg3FeSi2O8", "space_group": "P2_1/c", "property": "electric field gradients and quadrupole couplings", "method": {"name": "r²SCAN+U (U = 2.5 eV on Fe)", "program": "dft", "known_error": "In our tests on 74 crystals, none a known magnet or with a U, 83 quadrupole couplings lay typically 10% from the measured ones, but small ones can be far off, and in four salts with nearly degenerate d orbitals Fe's Mössbauer splittings were mostly 1.6 to 3 times too large."}, "notes": ["The gradients are for atoms at rest. Vzz is the tensor's principal value of largest size. A coupling is the size of eQVzz/h, for the isotope's tabulated quadrupole moment Q (Stone, IAEA, INDC(NDS)-0833, 2021). A site's number counts its element's sites in the structure's order.", "The gradients are those of the magnetic state, whose order, uneven filling of the orbitals or slight distortion can give a site a gradient or an asymmetry that the structure's symmetry forbids. Where it makes a site's atoms differ, the largest is given. An NQR line leaves out the hyperfine field of that order, which would split it.", "The remaining notes are on the crystal's structure and ground state.", "In our tests on oxides, the gap in r²SCAN with a U missed measured ones by 0.5 eV on average, and was about as often too wide as too narrow.", "r²SCAN+U can choose the wrong magnetic order, or give one to a crystal that really has none."], "caution": "Some of these results are doubtful; see the notes after them.", "structure": {"cell": {"a": 4.791, "b": 10.253, "c": 7.624, "beta": 128.26}, "sites": [["Mg", "2a", 0, 0, 0], ["Mg", "4e", 0.2567, 0.2226, 0.7489], ["Fe", "2d", 0.5, 0, 0.5], ["Si", "4e", 0.182, 0.5962, 0.2536], ["O", "4e", 0.0409, 0.0515, 0.7522], ["O", "4e", 0.1747, 0.1682, 0.4608], ["O", "4e", 0.248, 0.6626, 0.4718], ["O", "4e", 0.479, 0.0947, 0.2462]], "relaxed_in": "r²SCAN+U (U = 2.5 eV on Fe)", "starting_structure": "a calculated one from the Materials Project"}, "values": {"sites": {"Mg1": {"Vzz_1e21_V_per_m2": 0.93, "asymmetry": 0.98, "isotope": "25Mg", "quadrupole_coupling_size_MHz": 4.5, "highest_NQR_line_MHz": 1.19}, "Mg2": {"Vzz_1e21_V_per_m2": 0.97, "asymmetry": 0.4, "Vzz_axis": "at 79° to its shortest bond (to O)", "isotope": "25Mg", "quadrupole_coupling_size_MHz": 4.67, "highest_NQR_line_MHz": 1.36}, "Fe": {"Vzz_1e21_V_per_m2": 18.5, "asymmetry": 0.23}, "Si": {"Vzz_1e21_V_per_m2": 1.51, "asymmetry": 0.99}, "O1": {"Vzz_1e21_V_per_m2": 3.71, "asymmetry": 0.53, "isotope": "17O", "quadrupole_coupling_size_MHz": 2.3, "highest_NQR_line_MHz": 0.656}, "O2": {"Vzz_1e21_V_per_m2": 3.74, "asymmetry": 0.18, "isotope": "17O", "quadrupole_coupling_size_MHz": 2.31, "highest_NQR_line_MHz": 0.69}, "O3": {"Vzz_1e21_V_per_m2": 4.11, "asymmetry": 0.2, "isotope": "17O", "quadrupole_coupling_size_MHz": 2.54, "highest_NQR_line_MHz": 0.756}, "O4": {"Vzz_1e21_V_per_m2": 4.93, "asymmetry": 0.26, "isotope": "17O", "quadrupole_coupling_size_MHz": 3.05, "highest_NQR_line_MHz": 0.903}}}, "ground_state": {"method": "r²SCAN+U", "program": "dft", "energy_above_hull_meV_per_atom": 2, "magnetic_order": "ferromagnetic", "kind_of_order_is_decided_in_this_method": false}, "notes_on_the_results": {"notes": ["Where the asymmetry is near 1, Vzz's sign and axis say little.", "The remaining notes are on the crystal's structure and ground state.", "The magnetic order is undecided, since the lowest states are too close to rank with confidence.", "The gap depends on the order: in r²SCAN+U and on the same k-points, another state, with opposed spins and no net moment, has a gap that is 0.08 eV wider.", "The electrons with a U may settle in several states, and this is the lowest that a search found in this cell."]}, "run_times": {"this_property": ["r²SCAN+U single point with electric field gradients (28 atoms, 128 k-points, spin-polarised): 30 s on 16 vCPUs (AMD EPYC)."]}}